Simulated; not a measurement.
{"formula": "GeSCl", "space_group": "Cm", "property": "spin–orbit splittings at the band edges", "method": {"name": "r²SCAN with spin–orbit coupling", "program": "dft", "known_error": "In our tests on 11 semiconductors with no atom heavier than tellurium, r²SCAN's split-off energies were typically 5% under the measured ones (in Carrier and Wei, arXiv:cond-mat/0403409), while its gaps are usually too narrow, and its spin splittings have had only one test against measurement (Sakano et al., arXiv:1205.3005)."}, "notes": ["The bands, and so the gap, were made self-consistent with spin–orbit coupling, with no atom moved.", "Coordinates of k are in the reciprocal axes of the conventional cell.", "The remaining notes are on the crystal's structure and ground state.", "The gap in r²SCAN+rVV10 is typically 20 to 30% too narrow, by our tests."], "structure": {"cell": {"a": 12.937, "b": 3.519, "c": 7.007, "beta": 95.69}, "sites": [["Ge", "2a", 0, 0, 0], ["Ge", "2a", 0.2806, 0, 0.788], ["S", "2a", 0.372, 0, 0.0734], ["S", "2a", 0.6733, 0, 0.7512], ["Cl", "2a", 0.0791, 0, 0.2943], ["Cl", "2a", 0.3871, 0, 0.5725]], "relaxed_in": "r²SCAN+rVV10", "starting_structure": "a calculated one from the Alexandria database"}, "values": {"r²SCAN_gap_without_the_coupling_eV": 1.84, "r²SCAN_gap_with_the_coupling_eV": 1.83, "valence_top_at": "near k = (0.01, 0.14, −0.5)", "conduction_bottom_at": "Γ", "valence_spin_splitting_meV": 11, "conduction_spin_splitting_meV": 0, "conduction_spin_splitting_coefficient_α_eV_Å": "under 0.05"}, "ground_state": {"method": "r²SCAN+rVV10", "program": "dft", "energy_above_hull_meV_per_atom": 48, "magnetic_order": "none"}, "notes_on_the_results": {"notes": ["Without the coupling, neither edge is a threefold level that lies clear of the other bands, so no split-off energy is given.", "Spins at the valence edge: the band's two branches lie 11 meV apart, with their spins roughly along [0 0 1]. The edge is a valley away from the k-points at which time reversal makes them meet, so it has no linear coefficient.", "Spins at the conduction edge: the band's two branches lie within 1 meV of each other. Near Γ they have no splitting that is linear in k, or one with a coefficient under 0.05 eV Å. The fit gives about 0.029, which is too small to be resolved here."]}, "run_times": {"this_property": ["r²SCAN single point, 2 runs (6 atoms): 11 s (80 k-points) and 17 s (270 k-points) on 4 vCPUs (Intel Xeon).", "r²SCAN single point with band energies, 2 runs (6 atoms, 80 k-points): 11 s (bands at 18 k-points) and 29 s (bands at 113 k-points) on 4 vCPUs (Intel Xeon).", "r²SCAN+SOC single point with band energies (6 atoms, 80 k-points, with a search for the band edges over many further k-points): 25 s on 16 vCPUs (Intel Xeon).", "Together these used 11 vCPU-minutes."]}}